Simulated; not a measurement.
{"formula": "Er2ZnS4", "space_group": "Pnma", "property": "relaxed structure and formation energy", "method": {"name": "r²SCAN", "program": "our DFT code", "known_error": "On compounds of trivalent lanthanides with 4f in the core in our tests, it missed measured volumes by 1.5% and five formation enthalpies by 0.1 eV per atom on average. Its competing phases and elements may have used any of our builds. Put on one zero, their energies agreed within 0.13 meV per atom in nine of ten, but about one magnetic run in fifty ended in another state."}, "notes": ["A learned potential took the relaxation's first steps, and DFT finished it. No distortion of lower symmetry was looked for, except any that an order of spins or orbitals brings, so the crystal may be unstable against one.", "The hull is built from a list of measured and predicted phases of these elements, in the same method. Most of those were relaxed by a learned potential and then loosely by DFT, which in a few left the potential's cell as it was.", "A label such as Er1 counts that element's sites, in the structure's order.", "Er is calculated as trivalent, with its 4f electrons held in the core, so their moment and levels are left out. Its PAW file is pslibrary's, regenerated with an added f projector that was set by agreement with VASP.", "Holding 4f in the core leaves false steps in formation energy from one lanthanide to the next. The energy above the hull mostly cancels these steps. A frozen 4f shell overstates the lanthanides' contraction. In our r²SCAN tests against measured cells, insulators' volumes were typically 2% too large with Pr or Nd and 1 to 2% too small with Dy to Tm, against 0.5% too large with Y, La or Lu.", "The gap in r²SCAN is usually too narrow, but the 4f levels that are left out, above all Pr's and Tb's, can really lie inside a wide gap, and make the real one narrower still."], "caution": "Some of these results are doubtful; see the notes after them.", "structure": {"cell": {"a": 13.372, "b": 7.791, "c": 6.27}, "sites": [["Er", "4a", 0, 0, 0], ["Er", "4c", 0.2343, 0.25, 0.4956], ["Zn", "4c", 0.4083, 0.25, 0.9117], ["S", "4c", 0.0701, 0.25, 0.7434], ["S", "4c", 0.4098, 0.25, 0.2751], ["S", "8d", 0.1681, 0.5132, 0.2443]], "relaxed_in": "r²SCAN", "before_relaxation": {"source": "a calculated one from the Materials Project", "space_group": "Pnma", "cell": {"a": 13.363, "b": 7.784, "c": 6.269}, "sites": [["Er", "4a", 0, 0, 0], ["Er", "4c", 0.2343, 0.25, 0.4955], ["Zn", "4c", 0.4083, 0.25, 0.9113], ["S", "4c", 0.0703, 0.25, 0.7433], ["S", "4c", 0.41, 0.25, 0.2752], ["S", "8d", 0.1681, 0.5129, 0.2441]]}}, "values": {"formation_energy_eV_per_atom": -1.986, "energy_above_hull_meV_per_atom": 13, "band_gap_eV": 2.76, "gap_is_direct": true, "least_direct_gap_eV": 2.76, "density_g_per_cm3": 5.37, "volume_Å3_per_atom": 23.33, "magnetic_order_without_4f_moments": "none", "dimensions_of_bonding": 3, "is_polar": false, "nearest_neighbours_Å": {"Zn–S": 2.28, "Er–S": 2.69}, "neighbours": {"Er1": "6 S (4 at 2.69 and 2 at 2.72 Å) [ErS₆ octahedron, angles 84 to 96°]", "Er2": "6 S at 2.69 to 2.75 Å [ErS₆ octahedron, angles 83 to 97°]", "Zn": "4 S (1 at 2.28, 2 at 2.36 and 1 at 2.37 Å) [ZnS₄ tetrahedron, angles 102 to 117°]", "S1": "1 Zn at 2.37 Å and 3 Er at 2.69 Å", "S2": "1 Zn at 2.28 Å and 3 Er (2 at 2.69 and 1 at 2.72 Å)", "S3": "1 Zn at 2.36 Å and 3 Er (1 at 2.72, 1 at 2.73 and 1 at 2.75 Å)"}, "shortest_distances_of_other_pairs_Å": {"Er–Zn": 3.46, "Er–Er": 3.9}, "lowest_mixture_of_other_formulas": [{"formula": "Er2S3", "space_group": "Ia-3", "share_of_atoms": 0.714, "formation_energy_eV_per_atom": -2.407, "structure_is_by_analogy": true}, {"formula": "ZnS", "space_group": "F-43m", "share_of_atoms": 0.286, "formation_energy_eV_per_atom": -0.982, "structure_is_from": "the Materials Project"}], "energy_above_that_mixture_meV_per_atom": 13}, "notes_on_the_results": {"notes": ["Through its 6 S, Er1 shares edges with 4 Er and 2 Zn, and corners with 4 Er (Er–S–Er 124 to 129°) and 2 Zn. Through its 6 S, Er2 shares edges with 2 Er and 1 Zn, and corners with 8 Er (Er–S–Er 124 to 133°) and 4 Zn. Through its 4 S, Zn shares edges with 3 Er, and corners with 6 Er.", "The formation energy is relative to hcp Er (taken without spin, though weak 5d moments would lower that metal by about 20 meV per atom in r²SCAN with 4f frozen), hcp Zn and orthorhombic S₈.", "The Er₂S₃ in the mixture lies 11 meV per atom below a measured form, which is in space group P2_1/m (COD 1526828).", "Learned potentials relaxed some other structures of this formula and put them higher, and DFT didn't calculate them, so one may still be lower. The nearest is in space group Fd-3m, and is estimated to lie about 30 meV per atom higher.", "The relaxed crystal is itself among the listed phases, one from the Materials Project, and the Materials Project or the COD lists a sample in its space group.", "No moments survive from a start with parallel spins.", "The band gap is direct, at Γ."]}, "run_times": {"relaxation_and_ground_state": ["The learned potential PET-OMat, first guess at the structure, which DFT may not use (28 atoms): 11 s on 4 vCPUs (AMD EPYC).", "Our DFT code, r²SCAN single point (28 atoms, 18 k-points, spin-polarised): 39 s on 4 vCPUs (AMD EPYC).", "Our DFT code, r²SCAN single point (28 atoms, 72 k-points): 18 s on 16 vCPUs (AMD EPYC).", "Our DFT code, r²SCAN relaxation (28 atoms, 18 k-points, 5 steps): 16 s on 16 vCPUs (AMD EPYC).", "Our DFT code, r²SCAN single point with band energies (28 atoms, 18 k-points, bands at 36 k-points): 18 s on 16 vCPUs (AMD EPYC).", "Our DFT code, r²SCAN single point with band energies (28 atoms, 18 k-points, bands at 4 k-points): 29 s on 4 vCPUs (AMD EPYC).", "Together these used 19 vCPU-minutes."]}}